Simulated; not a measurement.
{"formula": "CsBi2Br7", "space_group": "P-1", "property": "surface energy and band edges", "of": {"face": "(0 0 1)", "termination": "Br, with Br at 1.23 Å and Bi at 2.01 Å beneath it as cut"}, "method": {"name": "r²SCAN+rVV10 on a slab, with HSE06 for the band edges that are marked so", "program": "dft", "known_error": "In our tests on ten faces, ionisation energies were on average 0.4 eV off in HSE06 and 0.8 in r²SCAN, and up to 1.1 and 1.7 too low (MgO), and seven faces' affinities 0.3 and 0.4 eV off on average, and up to 0.9 and 1.2; the surface energy is untested."}, "notes": ["The band edges are the crystal's own, and leave out the face's states in the gap.", "The cut isn't flat, but goes round some atoms.", "The cut breaks 11.5 Cs–Br (3.81 to 3.97 Å) and 2.9 Bi–Br (2.96 Å) bonds per nm², for the two new faces together.", "The slab is bare and stoichiometric. A learned potential (PET-OMat) chose its cut and starting positions, from which r²SCAN+rVV10 relaxed it, with its middle held. A reconstruction may have been missed.", "The remaining notes are on the crystal's structure and ground state.", "Without spin–orbit coupling, the gap in r²SCAN+rVV10 of a compound of Pb, Bi or Po can be far wider than the real one, as it is in PbTe and Bi₂Te₃.", "With spin–orbit coupling a gap in r²SCAN+rVV10 is usually too narrow, so it needn't be nearer the real one than the gap without."], "structure": {"cell": {"a": 7.518, "b": 9.559, "c": 10.575, "alpha": 76.04, "beta": 83.9, "gamma": 76.41}, "sites": [["Cs", "2i", 0.1105, 0.1377, 0.1863], ["Bi", "2i", 0.1928, 0.2946, 0.5593], ["Bi", "2i", 0.3723, 0.6404, 0.1254], ["Br", "2i", -0.0054, 0.7655, 0.1735], ["Br", "2i", 0.1309, 0.6245, 0.5717], ["Br", "2i", 0.2299, 0.0118, 0.5526], ["Br", "2i", 0.2514, 0.4861, 0.9504], ["Br", "2i", 0.3666, 0.8794, 0.9295], ["Br", "2i", 0.3981, 0.3423, 0.3247], ["Br", "2i", 0.461, 0.7919, 0.2992]], "relaxed_in": "r²SCAN+rVV10", "starting_structure": "a calculated one from the Materials Project", "slab": {"atoms": 60, "thickness_A": 30.7, "surface_cell": {"a": 7.52, "b": 9.56, "gamma": 76.4}}}, "values": {"surface_energy_J_per_m2": 0.27, "ionisation_energy_eV": 6.87, "electron_affinity_eV": 3.69, "ionisation_energy_hse06_eV": 7.23, "electron_affinity_hse06_eV": 3.56, "gap_at_face_eV": 3.03, "empty_surface_states_below_conduction_bottom_eV": 0.16, "tensile_surface_stress_averaged_over_directions_N_per_m": 0.1, "outer_atoms_move_out_from_slab_middle_A": {"Br": -0.14}}, "ground_state": {"method": "r²SCAN+rVV10", "program": "dft", "energy_above_hull_meV_per_atom": 0, "magnetic_order": "none"}, "notes_on_the_results": {"notes": ["The values leave out spin–orbit coupling, which takes the crystal's gap from 3.19 to 2.38 eV, and can move both band edges.", "Another cut of this face gives 0.29 J/m²."]}, "run_times": {"this_property": ["The learned potential PET-OMat, first guess at the structure, which DFT may not use (20 atoms): 8 s on 4 vCPUs (AMD EPYC).", "The learned potential PET-OMat, screening and relaxations of candidate slabs, 3 runs (at most 128 atoms): from 76 s (1 face) to 10 min (17 faces) on 16 vCPUs (AMD EPYC), summing to 13 min.", "r²SCAN+rVV10 relaxation in a fixed cell, 8 runs (6 k-points, cell with vacuum): from 33 s (60 atoms, 2 steps) to 58 s (60 atoms, 5 steps) on 16 vCPUs (AMD EPYC), summing to 6.2 min.", "r²SCAN+rVV10 single point, 15 runs: from 7 s (20 atoms, 18 k-points) to 46 s (60 atoms, 9 k-points, cell with vacuum) on 16 vCPUs (AMD EPYC), summing to 5.7 min.", "r²SCAN+rVV10 single point with band energies, 5 runs: from 8 s (20 atoms, 12 k-points, bands at 1 k-point) to 88 s (60 atoms, 6 k-points, bands at 17 k-points, cell with vacuum) on 16 vCPUs (AMD EPYC), summing to 5.5 min.", "r²SCAN+rVV10 single point with band energies (20 atoms, 8 k-points, bands at 1 k-point): 13 s on 4 vCPUs (AMD EPYC).", "HSE06 single point with band energies (20 atoms, 8 k-points, bands at 4 k-points): 25 s on 32 vCPUs (AMD EPYC).", "HSE06 single point, 4 runs (40 atoms, cell with vacuum): from 47 s (2 k-points) to 1.7 min (4 k-points) on 16 vCPUs (AMD EPYC), summing to 5.5 min.", "Together these used 9.8 vCPU-hours.", "These runs were for 4 cuts of its faces together."]}}